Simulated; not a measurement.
{"formula": "TlRh(SO4)2", "space_group": "C2/m", "property": "band gap", "method": {"name": "HSE06, without phonons or spin–orbit coupling, but for the values that name the coupling", "program": "dft", "known_error": "In our tests on 13 compounds of Ru, Rh or Os without moments, to which it gave under 2.3 eV, HSE06's gap was always wider than the measured one, by 0.35 eV on average."}, "notes": ["If this gap lies between the filled and the empty d levels of Rh, excitations within that shell can absorb light far below it.", "HSE06's band edges were sought on its k-mesh, at points where the ground state's bands lie at or near their edges, and where its own levels pointed to a narrower gap. So a place that symmetry doesn't fix is usually taken from those bands, and is only rough.", "The change that spin–orbit coupling makes to the gap is from HSE06 made self-consistent with it.", "Coordinates of k are in the reciprocal axes of the conventional cell."], "structure": {"cell": {"a": 7.998, "b": 5.195, "c": 8.225, "beta": 97.64}, "sites": [["Tl", "2a", 0, 0, 0], ["Rh", "2c", 0, 0, 0.5], ["S", "4i", 0.3823, 0, 0.6875], ["O", "4i", 0.2548, 0, 0.5397], ["O", "4i", 0.3184, 0, 0.8441], ["O", "8j", 0.0071, 0.2667, 0.3196]], "relaxed_in": "r²SCAN", "starting_structure": "a calculated one from the Alexandria database"}, "values": {"band_gap_eV": 3.3, "gap_type": "indirect", "valence_top_at": "zone-boundary point k = (0.5, 0.5, 0)", "conduction_bottom_at": "zone-boundary point k = (0.5, 0.5, −0.5)", "least_direct_gap_eV": 3.37, "least_direct_gap_at": "near k = (0.29, 0.5, 0.1)", "band_gap_with_spin_orbit_eV": 3.3, "least_direct_gap_with_spin_orbit_eV": 3.38}, "ground_state": {"method": "r²SCAN", "program": "dft", "energy_above_hull_meV_per_atom": 0, "band_gap_eV": 1.75, "band_gap_with_spin_orbit_eV": 1.74, "magnetic_order": "none"}, "run_times": {"this_property": ["HSE06 single point with band energies, 2 runs (12 atoms): 10 s (30 k-points, bands at 3 k-points) and 39 s (64 k-points, bands at 6 k-points) on 16 vCPUs.", "HSE06+SOC single point with band energies (12 atoms, 30 k-points, bands at 3 k-points): 48 s on 16 vCPUs (AMD EPYC).", "Together these used 26 vCPU-minutes."]}}